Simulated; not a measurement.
{"formula": "Nb2CAs", "space_group": "P6_3/mmc", "property": "formation and cohesive energy", "units": {"formation energy": "eV per atom", "cohesive energy": "eV per atom"}, "notes": ["These energies are for 0 K, without zero-point motion, and without spin–orbit coupling unless their method names it.", "The starting structure is a calculated one from the Materials Project, with 8 atoms in the primitive cell.", "A method without structure_from relaxed the crystal itself. Its time sums all of its runs on this crystal, with any search of magnetic orders. A method with structure_from starts from that ground state, whose runs its time leaves out, and so does one with relaxed_again_from, which then relaxes the crystal by its own method. Runs on elements and free atoms, which many crystals share, are mostly left out too. Machines differ, so like runs' times can differ severalfold. K-points are counted before symmetry."], "calculated": {"the local density approximation": [{"method": "LDA", "program": "our DFT code", "notes": ["Its PAW files were made for PBE, and in tests two programs' LDA formation energies typically differed by 0.01 eV per atom, and by 0.02 in oxides."], "values": {"formation energy": -0.752}, "vCPU_hours": 0.13, "longest_run": "Our DFT code, LDA relaxation (8 atoms, 1,125 k-points, 4 steps): 45 s on 4 vCPUs (Intel Xeon)"}], "GGAs": [{"method": "BLYP", "program": "our DFT code", "values": {"formation energy": -0.545}, "vCPU_hours": 0.091, "longest_run": "Our DFT code, BLYP relaxation (8 atoms, 484 k-points, 7 steps): 41 s on 4 vCPUs (Intel Xeon)"}, {"method": "PBE", "program": "our DFT code", "values": {"formation energy": -0.665}, "vCPU_hours": 0.14, "longest_run": "Our DFT code, PBE relaxation (8 atoms, 1,125 k-points, 4 steps): 47 s on 4 vCPUs (Intel Xeon)"}, {"method": "PBEsol", "program": "our DFT code", "values": {"formation energy": -0.738}, "vCPU_hours": 0.13, "longest_run": "Our DFT code, PBEsol relaxation (8 atoms, 1,125 k-points, 4 steps): 48 s on 4 vCPUs (Intel Xeon)"}, {"method": "revPBE", "program": "our DFT code", "values": {"formation energy": -0.624}, "vCPU_hours": 0.078, "longest_run": "Our DFT code, revPBE relaxation (8 atoms, 484 k-points, 5 steps): 29 s on 4 vCPUs (Intel Xeon)"}, {"method": "RPBE", "program": "our DFT code", "values": {"formation energy": -0.611}, "vCPU_hours": 0.064, "longest_run": "Our DFT code, RPBE relaxation (8 atoms, 484 k-points, 5 steps): 14 s on 4 vCPUs (AMD EPYC)"}], "GGAs with dispersion forces": [{"method": "BEEF-vdW", "program": "VASP 6.6.1", "values": {"formation energy": -0.616}}, {"method": "optB86b-vdW", "program": "VASP 6.6.1", "values": {"formation energy": -0.722}}, {"method": "optB88-vdW", "program": "VASP 6.6.1", "values": {"formation energy": -0.688}}, {"method": "PBE+D3", "program": "our DFT code", "values": {"formation energy": -0.716}, "vCPU_hours": 0.086, "longest_run": "Our DFT code, PBE+D3 relaxation (8 atoms, 1,125 k-points, 4 steps): 18 s on 4 vCPUs (AMD EPYC)"}, {"method": "rev-vdW-DF2", "program": "VASP 6.6.1", "values": {"formation energy": -0.712}}, {"method": "revPBE+D3", "program": "our DFT code", "values": {"formation energy": -0.746}, "vCPU_hours": 0.11, "longest_run": "Our DFT code, revPBE+D3 relaxation (8 atoms, 1,125 k-points, 4 steps): 44 s on 4 vCPUs (Intel Xeon)"}, {"method": "rVV10", "program": "VASP 6.6.1", "values": {"formation energy": -0.566}}, {"method": "vdW-DF-cx", "program": "VASP 6.6.1", "values": {"formation energy": -0.749}}, {"method": "vdW-DF2", "program": "VASP 6.6.1", "values": {"formation energy": -0.466}}, {"method": "vdW-DF3-opt2", "program": "VASP 6.6.1", "values": {"formation energy": -0.716}}], "meta-GGAs": [{"method": "LAK", "program": "VASP 6.6.1", "values": {"formation energy": -0.66}}, {"method": "MS2", "program": "VASP 6.6.1", "values": {"formation energy": -0.707}}, {"method": "OFR2", "program": "VASP 6.6.1", "notes": ["In our tests this functional took one or more elements, which it isn't run on, to energies that seem too low by over 0.1 eV per atom. A compound could do the same."], "values": {"formation energy": -0.764}}, {"method": "revTPSS", "program": "VASP 6.6.1", "notes": ["In our tests this functional took one or more elements, which it isn't run on, to energies that seem too low by over 0.1 eV per atom. A compound could do the same."], "values": {"formation energy": -0.766}}, {"method": "r²SCAN", "program": "our DFT code", "values": {"formation energy": -0.753, "cohesive energy": 6.59}, "vCPU_hours": 0.13, "longest_run": "Our DFT code, r²SCAN relaxation (8 atoms, 484 k-points, 5 steps): 46 s on 4 vCPUs (Intel Xeon)", "notes_on_the_results": {"notes": ["Its formation energy is from bcc Nb (space group Im-3m), graphite (space group P6_3/mmc) and black As (space group Cmce, not its usual form)."]}}, {"method": "r²SCAN", "program": "VASP 6.6.1", "values": {"formation energy": -0.757, "cohesive energy": 6.58}, "notes_on_the_results": {"notes": ["Its formation energy is from bcc Nb (space group Im-3m), graphite (space group P6_3/mmc) and black As (space group Cmce, not its usual form)."]}}, {"method": "r²SCAN+D3", "program": "our DFT code", "values": {"formation energy": -0.78}, "vCPU_hours": 0.17, "longest_run": "Our DFT code, r²SCAN+D3 relaxation (8 atoms, 484 k-points, 6 steps): 51 s on 4 vCPUs (Intel Xeon)"}, {"method": "r²SCAN+D4", "program": "our DFT code", "values": {"formation energy": -0.779}, "vCPU_hours": 0.19, "longest_run": "Our DFT code, r²SCAN+D4 single point with band energies (8 atoms, 576 k-points, bands at 184 k-points): 30 s on 4 vCPUs (Intel Xeon)"}, {"method": "r²SCAN+rVV10", "program": "our DFT code", "values": {"formation energy": -0.78, "cohesive energy": 6.86}, "vCPU_hours": 0.27, "longest_run": "Our DFT code, r²SCAN+rVV10 relaxation (8 atoms, 484 k-points, 5 steps): 20 s on 16 vCPUs (AMD EPYC)"}, {"method": "r²SCAN-L", "program": "VASP 6.6.1", "notes": ["In our tests this functional took one or more elements, which it isn't run on, to energies that seem too low by over 0.1 eV per atom. A compound could do the same."], "values": {"formation energy": -0.689}}, {"method": "SCAN", "program": "VASP 6.6.1", "values": {"formation energy": -0.72}}], "hybrid functionals": [{"method": "B3LYP", "program": "our DFT code", "values": {"formation energy": -0.67}, "vCPU_hours": 1.3, "longest_run": "Our DFT code, B3LYP relaxation (8 atoms, 192 k-points, 6 steps): 1.9 min on 16 vCPUs (AMD EPYC)"}, {"method": "HSE06", "program": "our DFT code", "values": {"formation energy": -0.8}, "vCPU_hours": 1.2, "longest_run": "Our DFT code, HSE06 relaxation (8 atoms, 192 k-points, 5 steps): 2.1 min on 16 vCPUs (AMD EPYC)"}, {"method": "HSE06+D3", "program": "our DFT code", "values": {"formation energy": -0.862}, "vCPU_hours": 1.9, "longest_run": "Our DFT code, HSE06+D3 relaxation (8 atoms, 192 k-points, 6 steps): 3.3 min on 16 vCPUs (AMD EPYC)"}, {"method": "HSEsol", "program": "our DFT code", "values": {"formation energy": -0.852}, "vCPU_hours": 1.6, "longest_run": "Our DFT code, HSEsol relaxation (8 atoms, 192 k-points, 5 steps): 2.2 min on 16 vCPUs (Intel Xeon)"}, {"method": "PBE0", "program": "our DFT code", "values": {"formation energy": -0.807}, "vCPU_hours": 1.8, "longest_run": "Our DFT code, PBE0 single point (8 atoms, 192 k-points): 1.9 min on 16 vCPUs (Intel Xeon)"}, {"method": "r²SCAN0", "program": "our DFT code", "values": {"formation energy": -0.842}, "vCPU_hours": 1.8, "longest_run": "Our DFT code, r²SCAN0 relaxation (8 atoms, 192 k-points, 6 steps): 2.8 min on 16 vCPUs (Intel Xeon)"}, {"method": "r²SCANh", "program": "our DFT code", "values": {"formation energy": -0.788}, "vCPU_hours": 1.8, "longest_run": "Our DFT code, r²SCANh single point (8 atoms, 192 k-points, spin-polarised): 3.3 min on 16 vCPUs (Intel Xeon)"}]}, "without_a_value": [{"methods": ["AM05 in VASP"], "why": "It ran, and gave no value of this that we count. Its report says: Elemental C couldn't be calculated in AM05, so there is no formation energy."}]}